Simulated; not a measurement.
{"formula": "Li2CaSiO4", "space_group": "I-42m", "property": "band gap under pressure", "method": {"name": "r²SCAN, from cells of slightly less and more volume with the shape and atoms relaxed, at 0 K", "program": "dft", "known_error": "In our tests of r²SCAN on nine mostly stiff crystals without moments, the gap's dE/d ln V was on average 1.0 eV from the measured one and its dE/dP 7 meV per GPa, though a soft crystal's error per GPa can be many times that."}, "notes": ["The remaining notes are on the crystal's structure and ground state.", "The gap in r²SCAN is typically 20 to 30% too narrow, by our tests."], "structure": {"cell": {"a": 5.029, "c": 6.459}, "sites": [["Li", "4d", 0, 0.5, 0.25], ["Ca", "2a", 0, 0, 0], ["Si", "2b", 0, 0, 0.5], ["O", "8i", 0.1905, 0.1905, 0.3571]], "relaxed_in": "r²SCAN", "starting_structure": "a measured one from the Crystallography Open Database"}, "values": {"gap_slope_with_pressure_meV_per_GPa": 68.9, "gap_slope_with_log_volume_eV": -6.71, "least_direct_gap_slope_with_log_volume_eV": -6.94, "hydrostatic_bulk_modulus_GPa": 97.4}, "ground_state": {"method": "r²SCAN", "program": "dft", "energy_above_hull_meV_per_atom": 0, "band_gap_eV": 6.22, "magnetic_order": "none"}, "notes_on_the_results": {"notes": ["With 2% less and more volume (steps of 0.02 in ln V), and the shape and atoms relaxed, the pressure changes by +2.05 and −1.85 GPa, which is a bulk modulus of 97.4 GPa. Each 1% of volume changes a by 0.17% and c by 0.66%.", "The r²SCAN gap changes by +135 meV when squeezed and by −133 meV when stretched, so dE/d ln V is −6.71 eV and dE/dP is 68.9 meV per GPa.", "The least direct gap changes by +140 meV when squeezed and by −138 meV when stretched, so its dE/d ln V is −6.94 eV and its dE/dP is 71.3 meV per GPa."]}, "run_times": {"this_property": ["r²SCAN relaxation in a fixed cell, 7 runs (8 atoms, 8×8×8 k-mesh): from 9 s (1 step) to 28 s (4 steps) on 4 vCPUs (AMD EPYC), summing to 92 s.", "r²SCAN single point with band energies, 3 runs (8 atoms, 5×5×5 k-mesh): from 8 s (bands at 34 k-points) to 8 s (bands at 37 k-points) on 4 vCPUs (AMD EPYC), summing to 24 s.", "Together these used 7.7 vCPU-minutes."]}}